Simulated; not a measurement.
{"formula": "Gd3NpO4Br4", "space_group": "Amm2", "property": "a calculation that gave no result", "of": {"calculation": "the phonons' Boltzmann equation", "settings": {"functional": "r2SCAN", "temperature": 300, "grain": 100}}, "method": {"name": "the phonons' Boltzmann equation, for the crystal as relaxed in r²SCAN+rVV10", "program": "dft"}, "notes": ["The remaining notes are on the crystal's structure and ground state.", "A partly filled 5f shell has several states in r²SCAN, and a calculation can end in one that is up to 0.1 eV per atom above the lowest, with another gap and another ranking of the magnetic orders.", "The ground state's moments on neptunium are the spins alone, without the orbital moments that spin–orbit coupling brings. The real moments on neptunium, and their order, may be quite different, or they may vanish.", "r²SCAN puts the filled 5f levels of neptunium too high and the empty ones too low, so the real gap may be much wider than r²SCAN's, as it was by 1.5 to 2 eV in our tests of three dioxides.", "With spin–orbit coupling a gap in r²SCAN+rVV10 is usually too narrow, so it needn't be nearer the real one than the gap without.", "r²SCAN+rVV10 can choose the wrong magnetic order, or give one to a crystal that really has none."], "caution": "The crystal's structure or ground state is in some doubt; see the notes after the results.", "structure": {"cell": {"a": 3.911, "b": 7.833, "c": 15.884}, "sites": [["Gd", "2a", 0, 0, 0], ["Gd", "4e", 0.5, 0.2508, 0.144], ["Np", "2a", 0, 0, 0.4908], ["O", "2b", 0.5, 0, 0.0729], ["O", "2b", 0.5, 0, 0.5708], ["O", "4d", 0, 0.2507, 0.5718], ["Br", "2a", 0, 0, 0.2455], ["Br", "2a", 0, 0, 0.7418], ["Br", "4e", 0.5, 0.2407, 0.8983]], "relaxed_in": "r²SCAN+rVV10", "starting_structure": "a calculated one, made by putting other elements into a structure from the Materials Project or the Crystallography Open Database and relaxing it with the learned potential PET-OMat"}, "ground_state": {"method": "r²SCAN+rVV10", "program": "dft", "energy_above_hull_meV_per_atom": 0, "magnetic_order": "antiferromagnetic"}, "notes_on_the_results": {"notes": ["The conductivity isn't settled, since the calculation of too many of the first displaced supercells failed.", "The remaining notes are on the crystal's structure and ground state.", "In its magnetic order, a distortion shifts atoms by up to 0.04 Å, which is averaged out in the structure that is given."]}, "run_times": {"this_calculation": ["Drawing of randomly displaced supercells: 3 s on 4 vCPUs (AMD EPYC).", "r²SCAN+rVV10 single point, with its SCF unconverged, 8 runs (spin-polarised): from 9.1 min to 4.0 h (both of those: 72 atoms, 4 k-points) on 16 vCPUs, summing to 15 h.", "r²SCAN+rVV10 single point, out of memory, 2 runs (120 atoms, 6 k-points, spin-polarised): 2 s each on 32 vCPUs (Intel Xeon).", "r²SCAN+rVV10 single point, unfinished (72 atoms, 4 k-points, spin-polarised): 7.5 h on 16 vCPUs (Intel Xeon).", "Together these used 357 vCPU-hours."]}}